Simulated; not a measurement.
{"title": "First ligand exchange, on β-Si₃N₄(0001) with 6.0 NH₂ and 6.0 NH per nm²: InCp binds at N–H and loses Cp as CpH", "sort": "first ligand exchange", "process": "Steps of this sort occur in a precursor's half-cycle of atomic layer deposition. These molecules and this surface are one of many combinations that were calculated for comparison, and need not be a working process.", "equation": "N–H* + InCp → N–In* + CpH", "notation": "A star marks what is bound to the surface. Cp is cyclopentadienyl.", "surface": "β-Si₃N₄(0001) with 6.0 NH₂ and 6.0 NH per nm²", "molecules": ["InCp, (cyclopentadienyl)indium", "CpH, cyclopentadiene"], "series": [{"series": "on several surfaces: InCp binds at X–H and loses Cp as CpH", "what_changes": "the surface", "here": "β-Si₃N₄(0001) with 6.0 NH₂ and 6.0 NH per nm²"}], "method": {"slab": "The slab was cut from the bulk crystal, with five atomic planes. Its lowest layers are held at the bulk's places, and their cut bonds are capped with H. Its top was annealed with the learned potential PET-MAD-S 1.6, and r²SCAN+rVV10 then chose among several forms. The cell has r²SCAN+rVV10's own lattice constants. The crystal's own narrow channels run straight through the slab, to its held back. For this record DFT relaxed all but the 60 held atoms of the slab's 159 (Si₄₅N₆₉H₄₅), in a periodic cell of 13.16 by 13.16 Å at 120° (1.50 nm²) that is 27.5 Å high. Any DFT that went into making the slab beforehand, as for its lattice constants, was done in our DFT code, another plane-wave PAW code.", "dft": "Plane-wave PAW DFT in VASP 6.6.1, with a cutoff of 500 eV, the Γ point alone, Gaussian smearing of 0.01 eV and a dipole correction. Each gas is one molecule in a box, at the same cutoff. The PAW datasets are VASP's C_GW_new, H_GW, In_d, N_GW_new and Si, whose projectors are applied in real space on slabs. Structures were converged on r²SCAN+rVV10's own forces, to 0.03 eV/Å unless a doubt says otherwise, by our optimiser, in which a learned potential only chooses the next point. Each energy is then a single point from a fresh start, with its total moment held at a whole number. Where a closed shell on a slab had orbitals that polarise easily, or a narrow gap, a start with opposed moments was tried too, and a triplet if that won, if the gap was narrow or, in r²SCAN+rVV10, if one atom had filled and empty levels close together. A molecule with a small gap was tried at other total moments. Other methods began from r²SCAN+rVV10's moments, and on a slab kept an open shell's total. The lowest state is given, and that search can miss a lower one. The values in HSE06-D3(BJ), rev-vdW-DF2 and RPBE are such single points on r²SCAN+rVV10's structures, and not those methods' own minima or saddles. RPBE has no dispersion term, so can put a state that dispersion binds, as it does a large adsorbed molecule, far too high. Short launches in RPBE start each run, seed its spins, and print the charges of r²SCAN+rVV10's orbitals, which they then hold still. Their energies and forces, of which VASP can warn, aren't used.", "search": "Paths were searched with the potential PET-MAD (PET-MAD-S 1.6, learned from r²SCAN without spin), with D3(BJ) added. From 18 choices of reacting atoms it relaxed 219 poses with the bonds half made, tried to climb from 32 of them to saddles, and drove the bonds from 20 other starts, and found 48 paths, repeats included. The choices were of these sorts: at an NH₂ bonded to one Si, with that group's own hydrogen; at an NH bonded to two Si, with that group's own hydrogen; at an NH₂ bonded to one Si, with the proton of a neighbour, an NH bonded to two Si; at an NH bonded to two Si, with the proton of a neighbour, an NH₂ bonded to one Si; at an NH bonded to two Si, with that group's own hydrogen, from a start that also touches an NH₂ bonded to one Si; at an NH₂ bonded to one Si, with that group's own hydrogen, from a start that also touches an NH bonded to two Si; at an NH₂ bonded to one Si, with that group's own hydrogen, from a start that also touches an NH₂ bonded to one Si. A second learned potential made 163 further searches for saddles and relaxed 200 poses of the adsorbed gas. The path that is given began as the second potential's proposal. 9 of the lowest paths were then tried in DFT. The record gives one that runs downhill from the gas if there is one, and otherwise the lowest, preferring those without side reactions. Each saddle has a negative curvature in DFT, and was followed down on both sides. A lower path, or another reaction altogether, may exist. Any barrier between the gas and the path's start wasn't searched for in DFT.", "clusters": "A value “on a cluster” is the slab's in HSE06-D3(BJ), plus the named method's less HSE06-D3(BJ)'s on C5H14InN3Si2, which is cut from each structure around the reacting atoms, with H on its 5 cut bonds. A gas is its own cluster. Those runs are PySCF's, all-electron and scalar-relativistic (X2C), with density fitting and no counterpoise correction. The functionals are in x2c-TZVPPall with added diffuse functions, and the VV10 and rVV10 terms are evaluated on densities that were converged without them. Whatever the cluster leaves out, such as most of a molecule's binding by dispersion, stays the hybrid's. As a test of the cut, the change from r²SCAN+rVV10 to HSE06-D3(BJ) in the barrier differs by 0.05 eV between cluster and slab, or 4% of that value. In six other cases, ωB97M-V's values on a cluster lay a mean 0.07 eV (6%) from its values on the whole slab in our DFT code, mostly binding more, and 0.19 eV (25%) for one adsorption.", "zero_point_terms": "They are harmonic, from the vibrations of 19 atoms at and around the reacting bonds, with all the others held. Each is for r²SCAN+rVV10's own states, and needn't suit a method whose value is between others. DFT's are from central differences of 0.03 Å, which soften the turning of an X–H, so that a free H₂'s or HF's reads up to about 200i cm⁻¹. "}, "known_errors": ["This sort of step missed our check against measurements. Against 4 measured apparent activation energies, of silanes with silica's OH and of water with Al–CH₃, with zero-point terms added, r²SCAN+rVV10 was off by 0.27 eV on average (31% of their mean size), and too low in 2. On the same structures the error was 0.26 eV (30%) in HSE06-D3(BJ), 0.28 eV (33%) in rev-vdW-DF2, 0.48 eV (56%) in RPBE. Of 5 differences over 0.3 eV between those cases, r²SCAN+rVV10 had the right sign in 3, and was off by 0.45 eV (55%) on average. One reference was measured in supercritical CO₂, and one is our slope through two measured rates. No barrier of a metal precursor, or on a nitride, was checked. As a rough test of energies, one molecule's ligand exchanges in r²SCAN+rVV10 released this share of a whole cycle's measured heat, which includes the film's condensation: 72% for Al₂O₃. These checks, and any counts of repeated searches, are from calculations in our DFT code, another code. On our DFT code's structures for 81 cases, VASP's barriers and energies differed from that code's by a mean 0.016 eV in r²SCAN+rVV10 (1.4% of their mean size), by 0.009 eV or less in HSE06-D3(BJ) and RPBE (under 1%), and by 0.031 eV in rev-vdW-DF2 (3%). In the 38 quickest of 64 cases that were repeated whole, r²SCAN+rVV10's values differed by a median 0.013 eV (1%). But three of those searches ended with another path or site, and had values up to fourfold, or 1.5 eV, apart.", "In 97 random steps of this kind, searched with one potential, a second search with twice the tries found a path more than 0.1 eV lower, or one with no barrier, in 16, where barriers averaged 0.9 eV. Three slower ones hadn't ended, and neither search can find a mechanism that wasn't among its routes.", "In our DFT code, a finer k-mesh moved barriers and reaction energies by under 0.01 eV on average (under 1%), and by 0.17 eV at most.", "Energies are electronic ones, extrapolated to no smearing, with no zero-point, thermal or entropy terms and no spin–orbit coupling. They hold for this slab and coverage, and the slab's size wasn't varied for this case."], "reacting_bonds": {"site_and_mechanism": "at an NH₂ bonded to one Si, with that group's own hydrogen, from a start that also touches an NH₂ bonded to one Si (as the search began, since a pair that it drew together doesn't meet on the path)", "bonds_to_form": ["H147–C162", "In160–N143"], "bonds_to_break": ["N143–H147"], "pairs_that_the_search_drew_together": ["In160–N134"], "bonds_free_to_break_or_stay": ["In160–C161", "In160–C162", "In160–C163", "In160–C164", "In160–C165"]}, "outcome": "Two saddles were found on the path. The path's largest rise is from the adsorbed complex to the products apart.", "values": [{"quantity": "barrier", "definition": "The energy of saddle 2 less that of the adsorbed complex. It's the path's largest rise from a minimum to a later saddle. The path itself starts 0.09 eV above the latter, and no barrier between those two was calculated.", "eV": {"r²SCAN+rVV10": 1.15, "HSE06-D3(BJ)": 1.16, "rev-vdW-DF2": 1.12, "RPBE": 1.48, "ωB97M-V on a cluster": 1.32}, "agreement": "The slab's 3 methods with dispersion span 0.04 eV, or 3% of r²SCAN+rVV10's value.", "zero_point_term_to_add_eV": {"r²SCAN+rVV10": -0.11}}, {"quantity": "saddle's energy from the gas", "definition": "The energy of saddle 2 less that of the reactants apart. It's negative where the saddle lies below the gas's level.", "eV": {"r²SCAN+rVV10": 0.71, "HSE06-D3(BJ)": 0.63, "rev-vdW-DF2": 0.74, "RPBE": 1.72, "ωB97M-V on a cluster": 0.82}, "agreement": "The slab's 3 methods with dispersion agree on the sign, and span 0.11 eV, or 15% of r²SCAN+rVV10's value. RPBE, without dispersion, has the same sign as r²SCAN+rVV10.", "zero_point_term_to_add_eV": {"r²SCAN+rVV10": -0.1}}, {"quantity": "reverse barrier", "definition": "The energy of saddle 2 less that of the path's end. It's the largest such rise on the way back from the path's end.", "eV": {"r²SCAN+rVV10": 0.25, "HSE06-D3(BJ)": 0.32, "rev-vdW-DF2": 0.25, "RPBE": 0.45, "ωB97M-V on a cluster": 0.51}, "agreement": "The slab's 3 methods with dispersion span 0.07 eV, or 28% of r²SCAN+rVV10's value.", "zero_point_term_to_add_eV": {"r²SCAN+rVV10": -0.08}}, {"quantity": "largest rise", "definition": "Each method's own largest rise from one state to a later one, between the reactants and the products, among the states that it calculated. In r²SCAN+rVV10 it's from the adsorbed complex to the products apart.", "eV": {"r²SCAN+rVV10": 1.37, "HSE06-D3(BJ)": 1.33, "rev-vdW-DF2": 1.27, "RPBE": 1.72, "ωB97M-V on a cluster": 1.32}, "agreement": "The slab's 3 methods with dispersion span 0.10 eV, or 7% of r²SCAN+rVV10's value.", "zero_point_term_to_add_eV": {"r²SCAN+rVV10": -0.04}}, {"quantity": "adsorption energy", "definition": "The energy of the adsorbed complex less that of the reactants apart. It's negative where the gas binds, before it reacts. Only places near the reacting sites were searched.", "eV": {"r²SCAN+rVV10": -0.43, "HSE06-D3(BJ)": -0.53, "rev-vdW-DF2": -0.38, "RPBE": 0.24, "ωB97M-V on a cluster": -0.51}, "agreement": "The slab's 3 methods with dispersion agree on the sign, and span 0.15 eV, or 35% of r²SCAN+rVV10's value. RPBE, without dispersion, has the opposite sign to r²SCAN+rVV10.", "zero_point_term_to_add_eV": {"r²SCAN+rVV10": 0.01}}, {"quantity": "reaction energy", "definition": "The energy of the products apart less that of the reactants apart. It's negative where the step releases energy. The surface after was relaxed from this path's end, and may not be in its lowest form.", "eV": {"r²SCAN+rVV10": 0.93, "HSE06-D3(BJ)": 0.8, "rev-vdW-DF2": 0.89, "RPBE": 1.05, "ωB97M-V on a cluster": 0.77}, "agreement": "The slab's 3 methods with dispersion agree on the sign, and span 0.13 eV, or 14% of r²SCAN+rVV10's value. RPBE, without dispersion, has the same sign as r²SCAN+rVV10.", "zero_point_term_to_add_eV": {"r²SCAN+rVV10": -0.04}}, {"quantity": "reaction energy to the lowest product found", "definition": "The same equation's energy, to the lowest product of a separate search over sites and conformers, which a learned potential proposed and DFT relaxed. No path to that product was calculated. This case's series take this value. Its route or site, before it relaxed: at an NH bonded to two Si, with that group's own hydrogen. In it N97 is bonded to Si86, Si70 and In160; In160 is bonded to N97, N152 and N144. It's the lower of the two in r²SCAN+rVV10, but in RPBE the product of the plain reaction energy lies lower.", "eV": {"r²SCAN+rVV10": 0.79, "HSE06-D3(BJ)": 0.69, "rev-vdW-DF2": 0.82, "RPBE": 1.17}, "agreement": "The slab's 3 methods with dispersion agree on the sign, and span 0.13 eV, or 16% of r²SCAN+rVV10's value. RPBE, without dispersion, has the same sign as r²SCAN+rVV10."}, {"quantity": "reaction energy before anything leaves", "definition": "The energy of the path's end less that of the reactants apart.", "eV": {"r²SCAN+rVV10": 0.46, "HSE06-D3(BJ)": 0.31, "rev-vdW-DF2": 0.49, "RPBE": 1.27, "ωB97M-V on a cluster": 0.31}, "agreement": "The slab's 3 methods with dispersion agree on the sign, and span 0.18 eV, or 39% of r²SCAN+rVV10's value. RPBE, without dispersion, has the same sign as r²SCAN+rVV10.", "zero_point_term_to_add_eV": {"r²SCAN+rVV10": -0.02}}, {"quantity": "desorption energy of what leaves", "definition": "The energy of the products apart less that of the path's end. It includes the surface's relaxation afterwards, and no barrier to it was searched for.", "eV": {"r²SCAN+rVV10": 0.47, "HSE06-D3(BJ)": 0.49, "rev-vdW-DF2": 0.39, "RPBE": -0.23, "ωB97M-V on a cluster": 0.46}, "agreement": "The slab's 3 methods with dispersion agree on the sign, and span 0.10 eV, or 21% of r²SCAN+rVV10's value. RPBE, without dispersion, has the opposite sign to r²SCAN+rVV10.", "zero_point_term_to_add_eV": {"r²SCAN+rVV10": -0.01}}], "rate_constants": {"about": "log₁₀ of rates in s⁻¹ over one saddle at one site, by harmonic transition-state theory. Each takes its method's energies, and r²SCAN+rVV10's quantum vibrations of the atoms that the zero-point terms cover, with those under 50 cm⁻¹ raised to that. The spread is that of the methods with dispersion. It isn't the whole error, since tunnelling, other paths, anharmonic motion and the other atoms' entropy are left out. None is given where a barrier is too low for the theory, or from a molecule that the method binds by under 3kT. They haven't been checked against measurements, and aren't rates of growth or etching.", "tables": [{"of": "From the gas over saddle 2. It's for a free site and an ideal gas at 1 Torr, and holds while adsorbed molecules mostly desorb again. None is given where they would mostly fill the site. The products lie above this saddle, so the whole step can be far slower.", "rates": [{"celsius": 100, "log10_per_second": {"r²SCAN+rVV10": -7.8, "HSE06-D3(BJ)": -6.7, "rev-vdW-DF2": -8.2, "RPBE": -21.4, "ωB97M-V on a cluster": -9.2}, "spread_in_decades": 2.5}, {"celsius": 200, "log10_per_second": {"r²SCAN+rVV10": -6.0, "HSE06-D3(BJ)": -5.0, "rev-vdW-DF2": -6.2, "RPBE": -16.6, "ωB97M-V on a cluster": -7.0}, "spread_in_decades": 2.0}, {"celsius": 300, "log10_per_second": {"r²SCAN+rVV10": -4.7, "HSE06-D3(BJ)": -3.9, "rev-vdW-DF2": -4.9, "RPBE": -13.5, "ωB97M-V on a cluster": -5.6}, "spread_in_decades": 1.7}, {"celsius": 400, "log10_per_second": {"r²SCAN+rVV10": -3.8, "HSE06-D3(BJ)": -3.1, "rev-vdW-DF2": -4.0, "RPBE": -11.3, "ωB97M-V on a cluster": -4.5}, "spread_in_decades": 1.4}]}, {"of": "From the adsorbed complex over saddle 2. The molecule can desorb instead, so this doesn't rank gases by how readily they react. The products lie above this saddle, so the whole step can be far slower.", "rates": [{"celsius": 100, "log10_per_second": {"r²SCAN+rVV10": -2.0, "HSE06-D3(BJ)": -2.2, "rev-vdW-DF2": -1.6, "RPBE": null, "ωB97M-V on a cluster": -4.3}, "spread_in_decades": 2.7}, {"celsius": 200, "log10_per_second": {"r²SCAN+rVV10": 0.9, "HSE06-D3(BJ)": 0.8, "rev-vdW-DF2": 1.2, "RPBE": null, "ωB97M-V on a cluster": -0.9}, "spread_in_decades": 2.1}, {"celsius": 300, "log10_per_second": {"r²SCAN+rVV10": 2.9, "HSE06-D3(BJ)": 2.7, "rev-vdW-DF2": 3.1, "RPBE": null, "ωB97M-V on a cluster": 1.3}, "spread_in_decades": 1.8}, {"celsius": 400, "log10_per_second": {"r²SCAN+rVV10": 4.2, "HSE06-D3(BJ)": 4.1, "rev-vdW-DF2": 4.4, "RPBE": null, "ωB97M-V on a cluster": 2.9}, "spread_in_decades": 1.5}]}, {"of": "Backwards from the path's end over saddle 2. The molecule can desorb instead, so this doesn't rank gases by how readily they react.", "rates": [{"celsius": 100, "log10_per_second": {"r²SCAN+rVV10": 9.1, "HSE06-D3(BJ)": 8.2, "rev-vdW-DF2": 9.2, "RPBE": null, "ωB97M-V on a cluster": 5.7}, "spread_in_decades": 3.5}, {"celsius": 200, "log10_per_second": {"r²SCAN+rVV10": 9.6, "HSE06-D3(BJ)": 8.9, "rev-vdW-DF2": 9.6, "RPBE": null, "ωB97M-V on a cluster": 6.9}, "spread_in_decades": 2.7}, {"celsius": 300, "log10_per_second": {"r²SCAN+rVV10": 9.9, "HSE06-D3(BJ)": 9.3, "rev-vdW-DF2": 9.9, "RPBE": null, "ωB97M-V on a cluster": 7.6}, "spread_in_decades": 2.3}, {"celsius": 400, "log10_per_second": {"r²SCAN+rVV10": 10.1, "HSE06-D3(BJ)": 9.6, "rev-vdW-DF2": 10.1, "RPBE": null, "ωB97M-V on a cluster": 8.2}, "spread_in_decades": 1.9}]}]}, "notes": ["HSE06-D3(BJ)'s exact exchange is on VASP's coarser grid (PRECFOCK = Fast). "], "states": {"about": "All of these are r²SCAN+rVV10's, unless a key names another method. An atom's number is its place in the cell, and a bonded neighbour is any atom within about 1.3 times the sum of the covalent radii, which at a saddle can be a mere contact. Energies count from the surface before the step, with any arriving gas far away. An imaginary wavenumber is from DFT's curvature along a direction that the optimiser's model gave, so its size is roughly a lower limit. Stiff vibrations are the harmonic ones above 1300 cm⁻¹, of the atoms around the reacting bonds alone. A slab's gap and edges are those of the whole thin slab at its k-points, surface states and underside included, so they aren't the material's own. Where a molecule has no bound empty level, its LUMO is a state of its box. The dipole is the whole cell's, and is positive where its positive end is on top. Bader's charges are from VASP's smooth valence density, in basins that critic2 found, and in tests lay up to 0.23 e from those of our DFT code (about 6% of Si's, and 10% of H's). Bader's charges are left out where their basins were doubtful, and on a slab with covalent bonds between like atoms, where their signs can mislead. Hirshfeld's are on another scale, and are usually several times smaller. ", "in_order": [{"state": "the surface before the step", "is": "a minimum", "lengths_Å": {"N143–H147": 1.01}, "stiff_vibrations_per_cm": [1524, 1529, 3501, 3502, 3601, 3602], "bonded_neighbours_Å": {"N134": "H140 1.01, H137 1.01, Si86 1.73", "N143": "H149 1.01, H147 1.01, Si89 1.73", "H147": "N143 1.01"}, "bader_charges_e": {"N134": -1.65, "N143": -1.66, "H147": 0.42}, "hirshfeld_charges_e": {"N134": -0.29, "N143": -0.29, "H147": 0.1}, "gap_eV": {"r²SCAN+rVV10": 3.7, "HSE06-D3(BJ)": 4.14}, "band_edges_from_the_vacuum_eV": {"r²SCAN+rVV10": {"highest_filled": -4.24, "lowest_empty": -0.54}, "HSE06-D3(BJ)": {"highest_filled": -4.87, "lowest_empty": -0.73}}, "dipole_e_Å": 0.75}, {"state": "the arriving gas", "is": "a molecule of InC₅H₅", "lengths_Å": {"In160–C161": 2.61, "In160–C162": 2.61, "In160–C163": 2.61, "In160–C164": 2.61, "In160–C165": 2.61}, "bonded_neighbours_Å": {"In160": "C165 2.61, C161 2.61, C164 2.61, C162 2.61, C163 2.61", "C161": "H166 1.08, C162 1.42, C165 1.42, In160 2.61", "C162": "H167 1.08, C161 1.42, C163 1.42, In160 2.61", "C163": "H168 1.08, C162 1.42, C164 1.42, In160 2.61", "C164": "H169 1.08, C163 1.42, C165 1.42, In160 2.61", "C165": "H170 1.08, C161 1.42, C164 1.42, In160 2.61"}, "hirshfeld_charges_e": {"In160": 0.23, "C161": -0.09, "C162": -0.09, "C163": -0.09, "C164": -0.09, "C165": -0.09}, "homo_lumo_gap_eV": {"r²SCAN+rVV10": 4.86, "HSE06-D3(BJ)": 5.27}}, {"state": "the adsorbed complex", "is": "a minimum off the path, the lowest that was found with the gas whole, which may lie at another site", "energy_eV": -0.43, "lengths_Å": {"In160–C161": 2.65, "In160–C162": 2.64, "In160–C163": 2.67, "In160–C164": 2.71, "In160–C165": 2.7, "In160–N134": 3.33, "In160–N153": 3.38}, "bonded_neighbours_Å": {"N134": "H137 1.01, H140 1.01, Si86 1.74", "N153": "H159 1.01, H156 1.01, Si93 1.73", "In160": "C162 2.64, C161 2.65, C163 2.67, C165 2.70, C164 2.71", "C161": "H166 1.08, C165 1.42, C162 1.42, In160 2.65", "C162": "H167 1.08, C161 1.42, C163 1.42, In160 2.64", "C163": "H168 1.08, C164 1.41, C162 1.42, In160 2.67", "C164": "H169 1.08, C165 1.41, C163 1.41, In160 2.71", "C165": "H170 1.08, C164 1.41, C161 1.42, In160 2.70"}, "hirshfeld_charges_e": {"N134": -0.29, "N153": -0.29, "In160": 0.28, "C161": -0.1, "C162": -0.1, "C163": -0.1, "C164": -0.1, "C165": -0.1}, "gap_eV": {"r²SCAN+rVV10": 3.66, "HSE06-D3(BJ)": 4.35}, "dipole_e_Å": 0.34}, {"state": "the path's start", "is": "a minimum", "energy_eV": -0.35, "lengths_Å": {"H147–C162": 2.62, "In160–N143": 2.8, "N143–H147": 1.01, "In160–N134": 3.98, "In160–C161": 2.72, "In160–C162": 2.63, "In160–C163": 2.62, "In160–C164": 2.72, "In160–C165": 2.79}}, {"state": "saddle 1", "is": "a saddle", "energy_eV": -0.22, "lengths_Å": {"H147–C162": 2.24, "In160–N143": 2.53, "N143–H147": 1.02, "In160–N134": 3.92, "In160–C161": 3.0, "In160–C162": 3.19, "In160–C163": 2.94, "In160–C164": 2.61, "In160–C165": 2.66}, "angles_deg": {"N143–H147–C162": 138, "In160–C162–H147": 58, "H147–N143–In160": 91, "C161–In160–N143": 79, "C162–In160–N143": 64, "C163–In160–N143": 78, "C164–In160–N143": 106, "C165–In160–N143": 107}, "bonded_neighbours_Å": {"N134": "H140 1.01, H137 1.01, Si86 1.72", "N143": "H147 1.02, H149 1.02, Si89 1.75, In160 2.53", "H147": "N143 1.02", "In160": "N143 2.53, C164 2.61, C165 2.66", "C161": "H166 1.08, C162 1.41, C165 1.42", "C162": "H167 1.08, C163 1.41, C161 1.41", "C163": "H168 1.08, C162 1.41, C164 1.42", "C164": "H169 1.08, C165 1.42, C163 1.42, In160 2.61", "C165": "H170 1.08, C164 1.42, C161 1.42, In160 2.66"}, "hirshfeld_charges_e": {"N134": -0.29, "N143": -0.28, "H147": 0.08, "In160": 0.27, "C161": -0.1, "C162": -0.1, "C163": -0.1, "C164": -0.11, "C165": -0.11}, "gap_eV": {"r²SCAN+rVV10": 3.1, "HSE06-D3(BJ)": 3.62}, "dipole_e_Å": 0.13}, {"state": "intermediate 1", "is": "a minimum", "energy_eV": -0.26, "lengths_Å": {"H147–C162": 2.16, "In160–N143": 2.41, "N143–H147": 1.03, "In160–N134": 3.78, "In160–C161": 3.32, "In160–C162": 3.64, "In160–C163": 3.23, "In160–C164": 2.58, "In160–C165": 2.65}}, {"state": "saddle 2", "is": "a saddle", "energy_eV": 0.71, "lengths_Å": {"H147–C162": 1.25, "In160–N143": 2.22, "N143–H147": 1.56, "In160–N134": 3.58, "In160–C161": 3.32, "In160–C162": 3.48, "In160–C163": 3.28, "In160–C164": 2.86, "In160–C165": 2.89}, "angles_deg": {"N143–H147–C162": 161, "In160–C162–H147": 49, "H147–N143–In160": 95, "C161–In160–N143": 71, "C162–In160–N143": 53, "C163–In160–N143": 66, "C164–In160–N143": 90, "C165–In160–N143": 93}, "imaginary_wavenumber_per_cm": 469, "bonded_neighbours_Å": {"N134": "H140 1.01, H137 1.01, Si86 1.73", "N143": "H149 1.02, Si89 1.73, In160 2.22", "H147": "C162 1.25", "In160": "N143 2.22", "C161": "H166 1.08, C165 1.37, C162 1.46", "C162": "H167 1.09, H147 1.25, C161 1.46, C163 1.46", "C163": "H168 1.08, C164 1.37, C162 1.46", "C164": "H169 1.08, C163 1.37, C165 1.45", "C165": "H170 1.08, C161 1.37, C164 1.45"}, "hirshfeld_charges_e": {"N134": -0.29, "N143": -0.33, "H147": 0.04, "In160": 0.28, "C161": -0.06, "C162": -0.1, "C163": -0.05, "C164": -0.08, "C165": -0.08}, "gap_eV": {"r²SCAN+rVV10": 2.92, "HSE06-D3(BJ)": 3.75}, "dipole_e_Å": 0.45}, {"state": "the path's end", "is": "a minimum", "energy_eV": 0.46, "lengths_Å": {"H147–C162": 1.1, "In160–N143": 2.13, "N143–H147": 2.89, "In160–N134": 3.48, "In160–C161": 3.62, "In160–C162": 3.82, "In160–C163": 3.56, "In160–C164": 3.22, "In160–C165": 3.27}, "bonded_neighbours_Å": {"N134": "H140 1.01, H137 1.01, Si86 1.73", "N143": "H149 1.01, Si89 1.70, In160 2.13", "H147": "C162 1.10", "In160": "N143 2.13", "C161": "H166 1.08, C165 1.35, C162 1.49", "C162": "H167 1.10, H147 1.10, C163 1.49, C161 1.49", "C163": "H168 1.08, C164 1.35, C162 1.49", "C164": "H169 1.08, C163 1.35, C165 1.46", "C165": "H170 1.08, C161 1.35, C164 1.46"}, "hirshfeld_charges_e": {"N134": -0.3, "N143": -0.38, "H147": 0.05, "In160": 0.27, "C161": -0.05, "C162": -0.07, "C163": -0.04, "C164": -0.06, "C165": -0.06}, "gap_eV": {"r²SCAN+rVV10": 2.69, "HSE06-D3(BJ)": 3.61}, "dipole_e_Å": 0.6}, {"state": "the surface after the step", "is": "a minimum", "lengths_Å": {"In160–N143": 2.11, "In160–N134": 3.46}, "stiff_vibrations_per_cm": [1532, 3455, 3538, 3548], "bonded_neighbours_Å": {"N134": "H140 1.01, H137 1.01, Si86 1.73", "N143": "H149 1.01, Si89 1.70, In160 2.11", "In160": "N143 2.11"}, "bader_charges_e": {"N134": -1.68, "N143": -1.79, "In160": 0.59}, "hirshfeld_charges_e": {"N134": -0.3, "N143": -0.39, "In160": 0.27}, "gap_eV": {"r²SCAN+rVV10": 3.1, "HSE06-D3(BJ)": 3.88}, "band_edges_from_the_vacuum_eV": {"r²SCAN+rVV10": {"highest_filled": -4.51, "lowest_empty": -1.41}, "HSE06-D3(BJ)": {"highest_filled": -5.08, "lowest_empty": -1.19}}, "dipole_e_Å": 0.53}, {"state": "the leaving gas", "is": "a molecule of C₅H₆", "lengths_Å": {"H147–C162": 1.1}, "bonded_neighbours_Å": {"H147": "C162 1.10", "C161": "H166 1.08, C165 1.35, C162 1.50", "C162": "H147 1.10, H167 1.10, C161 1.50, C163 1.50", "C163": "H168 1.08, C164 1.35, C162 1.50", "C164": "H169 1.08, C163 1.35, C165 1.46", "C165": "H170 1.08, C161 1.35, C164 1.46"}, "hirshfeld_charges_e": {"H147": 0.06, "C161": -0.05, "C162": -0.07, "C163": -0.05, "C164": -0.06, "C165": -0.06}, "homo_lumo_gap_eV": {"r²SCAN+rVV10": 4.14, "HSE06-D3(BJ)": 4.99}}]}, "structures": {"about": "Positions in Å of the reacting groups and the atoms that hold them, with the vacuum along +z. The slab is periodic in its plane, so two bonded atoms may be printed a cell apart. The minima and saddles are r²SCAN+rVV10's.", "the path's start": "Si86 1.54 9.81 13.02; Si89 3.89 11.62 13.01; N134 2.11 8.99 14.42; H137 2.14 9.54 15.27; H140 1.80 8.04 14.59; N143 4.46 12.35 14.48; H147 4.13 13.30 14.63; H149 5.48 12.42 14.48; In160 3.23 11.86 16.95; C161 2.10 14.28 17.43; C162 3.38 14.48 16.85; C163 4.35 14.07 17.79; C164 3.66 13.63 18.96; C165 2.28 13.77 18.73; H166 1.15 14.52 16.96; H167 3.58 14.95 15.89; H168 5.42 14.13 17.67; H169 4.12 13.27 19.87; H170 1.49 13.51 19.43", "saddle 1": "Si86 1.54 9.80 13.02; Si89 3.89 11.61 13.00; N134 2.11 8.98 14.42; H137 2.14 9.52 15.28; H140 1.80 8.03 14.58; N143 4.49 12.35 14.46; H147 4.07 13.25 14.72; H149 5.48 12.54 14.37; In160 4.06 11.43 16.78; C161 2.78 14.13 17.01; C162 4.01 14.60 16.50; C163 5.04 14.14 17.35; C164 4.44 13.43 18.42; C165 3.04 13.42 18.21; H166 1.79 14.33 16.60; H167 4.14 15.22 15.62; H168 6.09 14.35 17.24; H169 4.96 13.01 19.28; H170 2.30 12.99 18.87", "saddle 2": "Si86 1.54 9.81 13.02; Si89 3.91 11.61 13.04; N134 2.07 8.95 14.42; H137 1.92 9.43 15.30; H140 1.79 7.98 14.48; N143 4.45 12.36 14.51; H147 4.20 13.74 15.18; H149 5.46 12.52 14.42; In160 4.09 11.18 16.36; C161 2.94 14.27 16.77; C162 4.15 14.65 16.05; C163 5.25 14.21 16.90; C164 4.74 13.48 17.94; C165 3.30 13.51 17.86; H166 1.93 14.48 16.45; H167 4.21 15.57 15.48; H168 6.30 14.35 16.67; H169 5.31 12.98 18.72; H170 2.62 13.05 18.57", "the path's end": "Si86 1.54 9.80 13.02; Si89 3.92 11.64 13.05; N134 2.07 8.94 14.42; H137 1.85 9.39 15.30; H140 1.82 7.96 14.45; N143 4.31 12.46 14.49; H147 4.23 15.16 15.51; H149 5.28 12.73 14.61; In160 3.14 11.77 16.13; C161 3.34 15.12 17.48; C162 4.50 15.31 16.57; C163 5.48 14.29 17.04; C164 4.95 13.60 18.07; C165 3.61 14.12 18.35; H166 2.42 15.70 17.44; H167 4.90 16.33 16.61; H168 6.45 14.13 16.58; H169 5.42 12.79 18.62; H170 2.95 13.75 19.13"}, "run_times": ["search for the step's paths with the learned potential PET-MAD and D3(BJ) (170 atoms): 10,200 s on 16 vCPUs (AMD EPYC).", "first guesses at the step's saddles with the learned potential PET-MAD and D3(BJ) (170 atoms): 626 s on 16 vCPUs (AMD EPYC).", "searches for saddles and their ends with a learned potential, and not DFT, 3 runs (170 atoms): 26 to 275 s each on one shared H100.", "relaxations with a learned potential, and not DFT, 2 runs (159 to 170 atoms): 32 to 40 s each on one shared H100.", "checks of the proposed structures with the learned potential PET-MAD and D3(BJ), 2 runs (170 atoms): 61 to 307 s each on 8 vCPUs (Intel Xeon).", "search for the lowest product with the learned potential PET-MAD and D3(BJ) (170 atoms): 692 s on 16 vCPUs (AMD EPYC).", "single points of a molecule or a capped cluster in HSE06-D3(BJ), ωB97M-V, r²SCAN+rVV10, in a triple-zeta basis, in PySCF, 4 runs (11 to 14 atoms): 35 to 126 s each on 8 vCPUs (AMD EPYC, Intel Xeon).", "single points of a molecule or a capped cluster in HSE06-D3(BJ), ωB97M-V, r²SCAN+rVV10, in a triple-zeta basis, in PySCF, 4 runs (25 atoms): 197 to 248 s each on 16 vCPUs (AMD EPYC, Intel Xeon)."]}